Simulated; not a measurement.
{"formula": "CrNi7", "space_group": "Fm-3m", "property": "optical response and colour of a metal", "method": {"name": "r²SCAN", "program": "dft", "known_error": "In our tests on 21 metals, its reflectance near 633 nm missed the measured one by 4 percentage points in the median, but by 19 to 28 in copper, TiN and AuAl₂, and in an earlier test by 38 in VN."}, "notes": ["The spectrum is that of independent particles, without local fields or spin–orbit coupling. The free electrons' damping isn't calculated, but taken as 0.1 eV. The transitions between bands are smeared by 0.1 eV, and their lifetimes, which would smooth peaks and dips, are left out.", "A reflectance is a flat surface's at normal incidence, and the colour is that of its mirror reflection in daylight. They and ε are means over polarisations. The film is free-standing and has that mean ε, and the sunlight is AM1.5G. The sphere is far smaller than the wavelength, and a value for a range is a mean over photon energy.", "These are the figures of the magnetic order that is given, and can change much with that order. The plasma energy and colour can be far off if the moments are false.", "The lowest plasmon is taken as the first energy at which ε₁ rises through zero with an ε₂ under 2, or under 5 if that zero is sharp. The strongest peak of energy loss can lie far higher. Over 8 eV ε₁ often grazes zero, so the plasmon can be many eV wide, and another zero could have counted. Its energy hasn't been tested against measurement.", "The remaining notes are on the crystal's structure and ground state.", "r²SCAN puts the magnetic metals Cr, Fe and Co too low in energy beside many of their compounds, so one that has been made can seem unstable, most of all where that element is among its competing phases.", "r²SCAN can give a metal moments that are too large, or that the real one lacks, and can choose the wrong order."], "values": {"unscreened_plasma_energy_of_free_electrons_eV": 4.97, "lowest_plasmon_eV": 10.62, "interband_onset_eV": null, "reflectance_percent": {"450 nm": 56, "550 nm": 65, "633 nm": 67, "650 nm": 68}, "permittivity_at_633_nm": {"ε1": -12, "ε2": 19}, "interband_ε2": {"0.5 eV": 102, "0.75 eV": 60, "1 eV": 49, "1.25 eV": 35, "1.5 eV": 27, "2 eV": 19, "3 eV": 13, "5 eV": 5.5}, "plasmonic_quality_−ε1/ε2_at_633_nm": 0.62, "colour_CIELAB": {"L*": 84, "a*": -1, "b*": 6, "C*": 6}, "sunlight_absorbed_by_an_opaque_piece_percent": 29, "daylight_through_a_10_nm_film_percent": 23, "absorption_of_a_small_sphere_in_water_um2_per_um3": {"400 to 700 nm": 16, "700 to 1350 nm": 3.4}, "mean_interband_ε2_from_800_to_2500_nm": 50}, "structure": {"cell": {"a": 7.018}, "sites": [["Cr", "4a", 0, 0, 0], ["Ni", "4b", 0.5, 0.5, 0.5], ["Ni", "24d", 0, 0.25, 0.25]], "relaxed_in": "r²SCAN", "starting_structure": "a calculated one from the Alexandria database"}, "ground_state": {"method": "r²SCAN", "program": "dft", "energy_above_hull_meV_per_atom": 37, "magnetic_order": "ferromagnetic"}, "notes_on_the_results": {"notes": ["With the transitions between bands, the lowest plasmon lies at 10.62 eV, where the mean ε₁ rises through zero and ε₂, with the free electrons' part, is 1.9.", "Up to 8 eV, the mean ε₂ of the transitions between bands has a local peak of 10 at 5.6 eV. It is already over 1 at 0.3 eV, the lowest energy that is looked at, so no onset is given. A clear window, in which it stays under 1 just above the plasmon, is looked for only where the plasmon lies under 5 eV.", "Between 0.5 and 5 eV, a small sphere of it in water absorbs with its most prominent peak at 4.71 eV, where its cross-section for each volume is 93 μm² per μm³ and ε is −2.7 + 5.3i. The sphere's plasmon needs ε₁ near −3.5 and a small ε₂."]}, "run_times": {"this_property": ["r²SCAN single point with independent-particle optics (8 atoms, 1,024 k-points, 146 bands, k·p interpolation between the k-points, spin-polarised): 2.4 min on 4 vCPUs (Intel Xeon)."]}}